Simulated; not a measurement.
{"formula": "V2GeC", "space_group": "P6_3/mmc", "property": "the optical frequencies, with the atoms that move in each", "method": {"name": "lattice dynamics at Γ, starting from the crystal as relaxed in PBEsol", "program": "our DFT code", "run_in": "PBEsol", "as_run": ["Our DFT code calculated the vibrations at Γ by perturbation theory in PBEsol, for the relaxed crystal."], "in_general": "The harmonic frequencies at the zone centre of the primitive cell are calculated in the ground state's own method and magnetic order, for a metal or an insulator. They leave out the longitudinal shift, anharmonicity and the rest of the zone, so they can't show that a crystal is stable. Against 15 or more crystals' measurements, r²SCAN's and HSE06's highest frequency was typically 2 or 3% off, more if soft. Our DFT code gives the force constants, or VASP the forces on displaced atoms, from which our own scripts take them. The scripts impose the crystal's symmetry and the acoustic sum rule, and find the modes."}, "notes": ["Our DFT code calculated the vibrations at Γ by perturbation theory in PBEsol, for the relaxed crystal."], "values": {"lowest_optical_vibration_at_Γ_in_cm⁻¹": 117, "highest_vibration_at_Γ_without_the_longitudinal_shift_in_cm⁻¹": 700}, "structure": {"cell": {"a": 2.968, "c": 12.083}, "sites": [["V", "4f", "1/3", "2/3", 0.5883], ["Ge", "2c", "1/3", "2/3", 0.25], ["C", "2a", 0, 0, 0]], "relaxed_in": "PBEsol", "starting_structure": "a calculated one from the Materials Project"}, "notes_on_the_results": {"notes": ["Optical vibrations at Γ in cm⁻¹, each with the element that has the largest share of its kinetic energy: 117 (×2, 97% Ge), 121 (×2, 90% V), 158 (×2, 61% Ge), 164 (91% V), 196 (89% Ge), 264 (×2, 97% V), 269 (×2, 100% V), 287 (61% Ge), 328 (100% V), 362 (89% V), 654 (91% C), 655 (90% C), 696 (×2, 90% C), 700 (×2, 90% C).", "Each element's frequency in cm⁻¹, if one of its atoms moved in every primitive cell, all in step, with the other atoms held, as a root mean square over sites and directions: V 271, Ge 164 and C 650. That leaves out the forces between an atom and its own copies, the nearest 3.0 Å away, so an atom that moved alone could be far faster. The root mean square of all the frequencies at Γ, with the three acoustic ones as zero, is 386 cm⁻¹."]}, "run_times": {"this_calculation": ["Our DFT code, PBEsol DFPT Γ-point phonons with their ground state (8 atoms, 1,156 k-points): 46 s on 16 vCPUs (AMD EPYC)."]}}